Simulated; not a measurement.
{"formula": "Ag2CdGeS4", "space_group": "I-42m", "property": "surface energy and band edges", "of": {"face": "(0 0 1)", "termination": "half a plane of Ag, with 2 S at 1.58 Å beneath it as cut"}, "method": {"name": "r²SCAN on a slab, with HSE06 for the band edges that are marked so", "program": "dft", "known_error": "In our tests on ten faces, ionisation energies were on average 0.4 eV off in HSE06 and 0.8 in r²SCAN, and up to 1.1 and 1.7 too low (MgO), and seven faces' affinities 0.3 and 0.4 eV off on average, and up to 0.9 and 1.2; the surface energy is untested."}, "notes": ["The cut leaves half of one plane on each side, and a face that ends in a whole plane can have very different values.", "The cut breaks 12.7 Ag–S (2.54 Å) bonds per nm², for the two new faces together.", "The slab is bare and stoichiometric. A learned potential (PET-OMat) chose its cut and starting positions, from which r²SCAN relaxed it, with its middle held. A reconstruction may have been missed.", "The remaining notes are on the crystal's structure and ground state.", "r²SCAN puts Cu's and Ag's filled d levels too high, so such a compound's gap is typically 0.6 to 1.1 eV too narrow, and can close."], "caution": "Some of these results are doubtful; see the notes after them.", "values": {"surface_energy_J_per_m2": 0.31, "ionisation_energy_eV": 5.31, "electron_affinity_eV": 4.35, "ionisation_energy_hse06_eV": 5.71, "electron_affinity_hse06_eV": 4.07, "gap_at_face_eV": 0.96, "tensile_surface_stress_averaged_over_directions_N_per_m": -0.1, "outer_atoms_move_out_from_slab_middle_A": {"Ag": -1.14}}, "structure": {"cell": {"a": 5.607, "c": 11.712}, "sites": [["Ag", "4d", 0, 0.5, 0.25], ["Cd", "2a", 0, 0, 0], ["Ge", "2b", 0, 0, 0.5], ["S", "8i", 0.2248, 0.2248, 0.3848]], "relaxed_in": "r²SCAN", "starting_structure": "a calculated one from the Alexandria database", "slab": {"atoms": 32, "thickness_A": 23.4, "surface_cell": {"a": 5.61, "b": 5.61, "gamma": 90.0}}}, "ground_state": {"method": "r²SCAN", "program": "dft", "energy_above_hull_meV_per_atom": 15, "magnetic_order": "none"}, "notes_on_the_results": {"notes": ["Relaxing moves Ag atoms by up to 1.1 Å, so the values are of a face that has rearranged, and may no longer end as it was cut.", "The remaining notes are on the crystal's structure and ground state.", "The crystal lies 15 meV per atom above another structure of this formula, one from the Materials Project in space group Pna2_1."]}, "run_times": {"this_property": ["The learned potential PET-OMat, first guess at the structure, which DFT may not use (8 atoms): 11 s on 4 vCPUs (AMD EPYC).", "The learned potential PET-OMat, screening and relaxations of candidate slabs, 3 runs (at most 128 atoms): from 86 s (1 face) to 6.5 min (13 faces) on 16 vCPUs (AMD EPYC), summing to 9.7 min.", "r²SCAN relaxation in a fixed cell, 8 runs (cell with vacuum): from 18 s (24 atoms, 16 k-points, 5 steps) to 2.1 min (64 atoms, 12 k-points, 7 steps) on 16 vCPUs (AMD EPYC), summing to 8.3 min.", "r²SCAN single point, 6 runs: from 20 s (8 atoms, 150 k-points) to 51 s (24 atoms, 25 k-points, cell with vacuum) on 4 vCPUs (AMD EPYC), summing to 3.6 min.", "r²SCAN single point, 18 runs: from 13 s (32 atoms, 6 k-points, cell with vacuum) to 6.3 min (96 atoms, 30 k-points, cell with vacuum) on 16 vCPUs, summing to 22 min.", "r²SCAN single point with band energies, 4 runs (cell with vacuum): from 34 s (32 atoms, 25 k-points, bands at 28 k-points) to 2.0 min (64 atoms, 12 k-points, bands at 17 k-points) on 16 vCPUs (AMD EPYC), summing to 5.9 min.", "r²SCAN single point with band energies, 2 runs (8 atoms, bands at 1 k-point): 10 s (75 k-points) and 11 s (5×5×5 k-mesh) on 4 vCPUs (AMD EPYC).", "HSE06 single point with band energies (8 atoms, 75 k-points, bands at 2 k-points): 18 s on 16 vCPUs (AMD EPYC).", "HSE06 single point, 4 runs (cell with vacuum): from 45 s (24 atoms, 9 k-points) to 3.5 min (48 atoms, 6 k-points) on 16 vCPUs (AMD EPYC), summing to 8.8 min.", "Together these used 15 vCPU-hours.", "These runs were for 5 cuts of its faces together."]}}